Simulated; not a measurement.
{"formula": "K2TlBiF6", "space_group": "R3", "property": "relaxed structure and formation energy", "method": {"name": "r²SCAN", "program": "dft", "known_error": "On oxides and halides in our tests, it missed measured formation enthalpies by 0.07 eV per atom and volumes by 1% on average. Its competing phases and elements may have used any of our builds. Put on one zero, their energies agreed within 0.13 meV per atom in nine of ten, but about one magnetic run in fifty ended in another state."}, "notes": ["A learned potential took the relaxation's first steps, and DFT finished it. No distortion of lower symmetry was looked for, except any that an order of spins or orbitals brings, so the crystal may be unstable against one.", "The values with spin–orbit coupling rest on a further run, with no atom moved. All the others leave it out. In our tests on four compounds of Pb, formation energies lay 0.12 eV per atom below measured enthalpies on average without the coupling, and 0.03 below with it.", "The hull is built from a list of measured and predicted phases of these elements, in the same method. Most of those were relaxed by a learned potential and then loosely by DFT, which in a few left the potential's cell as it was.", "Without spin–orbit coupling, which lowers free atoms of Tl, Pb, Bi and Po, the cohesive energy is too high.", "A label such as K1 counts that element's sites, in the structure's order.", "The formation energy is relative to bcc K, hcp Tl, rhombohedral Bi and F₂ molecules.", "Without spin–orbit coupling, the gap in r²SCAN of a compound of Pb, Bi or Po can be far wider than the real one, as it is in PbTe and Bi₂Te₃.", "With spin–orbit coupling a gap in r²SCAN is usually too narrow, so it needn't be nearer the real one than the gap without."], "values": {"formation_energy_eV_per_atom": -2.61, "energy_above_hull_meV_per_atom": 40, "cohesive_energy_eV_per_atom": 3.74, "band_gap_eV": 4.46, "gap_is_direct": false, "least_direct_gap_eV": 4.84, "density_g_per_cm3": 4.97, "volume_Å3_per_atom": 20.23, "magnetic_order": "none", "formation_energy_with_spin_orbit_eV_per_atom": -2.535, "band_gap_with_spin_orbit_eV": 3.97, "least_direct_gap_with_spin_orbit_eV": 4.17, "dimensions_of_bonding": 3, "is_polar": true, "nearest_neighbours_Å": {"Bi–F": 2.19, "K–F": 2.62, "Tl–F": 2.71}, "neighbours": {"K1": "6 F (3 at 2.65 and 3 at 2.68 Å)", "K2": "6 F (3 at 2.62 and 3 at 2.73 Å)", "Tl": "6 F (3 at 2.71 and 3 at 2.78 Å) [TlF₆ octahedron, angles 80 to 105°]", "Bi": "6 F (3 at 2.19 and 3 at 2.35 Å) [BiF₆ octahedron, angles 80 to 107°]", "F1": "1 Bi at 2.35 Å, 2 K at 2.62 and 2.68 Å and 1 Tl at 2.71 Å", "F2": "1 Bi at 2.19 Å, 2 K at 2.65 and 2.73 Å and 1 Tl at 2.78 Å"}, "shortest_distances_of_other_pairs_Å": {"K–Tl": 3.6, "K–Bi": 3.65}, "lowest_mixture_of_other_formulas": [{"formula": "K2BiF5", "space_group": "Pnma", "share_of_atoms": 0.8, "formation_energy_eV_per_atom": -2.842, "structure_is_from": "the Materials Project"}, {"formula": "TlF", "space_group": "Pbcm", "share_of_atoms": 0.2, "formation_energy_eV_per_atom": -1.882, "structure_is_from": "the Materials Project"}], "energy_above_that_mixture_meV_per_atom": 40}, "structure": {"cell": {"a": 6.666, "c": 15.768}, "sites": [["K", "3a", 0, 0, 0], ["K", "3a", 0, 0, 0.4927], ["Tl", "3a", 0, 0, 0.2284], ["Bi", "3a", 0, 0, 0.7245], ["F", "9b", -0.0161, 0.3683, 0.4462], ["F", "9b", 0.0911, 0.6706, 0.2982]], "relaxed_in": "r²SCAN", "before_relaxation": {"source": "a calculated one from the Alexandria database", "space_group": "R3", "cell": {"a": 6.693, "c": 16.719}, "sites": [["K", "3a", 0, 0, 0], ["K", "3a", 0, 0, 0.4919], ["Tl", "3a", 0, 0, 0.2209], ["Bi", "3a", 0, 0, 0.7132], ["F", "9b", 0.0013, 0.3788, 0.4409], ["F", "9b", 0.0829, 0.6745, 0.2912]]}}, "notes_on_the_results": {"notes": ["Through its 6 F, Tl shares corners with 6 Bi. Through its 6 F, Bi shares corners with 6 Tl. That count leaves out K.", "Another structure of this formula, one from the Materials Project in space group Fm-3m, lies 123 meV per atom above the crystal.", "No moments survive from a start with parallel spins.", "The band gap is indirect, from Γ to the zone-boundary point k = (0, 0.5, 1). The least direct gap lies at the zone-boundary point k = (0, 0.5, 1). Here k is in the reciprocal axes of the conventional cell."]}, "run_times": {"relaxation_and_ground_state": ["The learned potential PET-MAD, first guess at the structure, which DFT may not use (10 atoms): 13 s on 4 vCPUs (AMD EPYC).", "r²SCAN single point, 3 runs (10 atoms): from 3 s (3×3×3 k-mesh) to 9 s (6×6×6 k-mesh) on 4 vCPUs (AMD EPYC), summing to 19 s.", "r²SCAN relaxation (10 atoms, 50 k-points, 7 steps): 13 s on 4 vCPUs (AMD EPYC).", "r²SCAN single point with band energies, 2 runs (10 atoms, 4×4×4 k-mesh): 11 s (bands at 40 k-points) and 17 s (bands at 80 k-points) on 4 vCPUs (AMD EPYC).", "r²SCAN+SOC single point with band energies (10 atoms, 3×3×3 k-mesh, bands at 10 k-points): 9 s on 4 vCPUs (AMD EPYC).", "r²SCAN+SOC single point with band energies (10 atoms, 3×3×3 k-mesh, with a search for the band edges over many further k-points): 7 s on 16 vCPUs (Intel Xeon).", "Together these used 7.3 vCPU-minutes."]}}